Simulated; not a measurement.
{"material": "amorphous La₀.₇Hf₀.₃O₁.₄₁N₀.₁₆ on 4H-SiC", "family": "amorphous insulators on GaN and silicon carbide", "design": {"channel": "4H-SiC", "host": "La", "guest": "Hf", "share": 0.3, "nitrogen": 0.1}, "what": "one periodic stack of amorphous La₀.₇Hf₀.₃O₁.₄₁N₀.₁₆ and 4H-SiC(0001), with two interfaces", "formula": "Hf10La24C120H24N6O59Si120", "method": "Quenched from the melt with the learned potential PET-MAD, and partly relaxed in r²SCAN with the channel's inner planes held. The barriers use this stack's line-up, HSE06 edges for the channel, and dielectric-dependent PBE0 edges for the vibrating glass. The channel is two mirrored halves, whose backs are capped with hydrogen and face each other across a gap.", "check_against_measurements": {"summary": "Barriers for holes were compared with 18 photoemission values from three groups, mostly of simple oxides on GaN. A change of insulator within one group's values was 0.63 eV off, against 1.03 eV for predicting no change, but among the metal oxides alone it was hardly better than predicting no change. Barriers for electrons failed the same check (1.6 eV off, no better than no change), and oxynitrides, the interface's own dipole and the other properties are unchecked.", "properties": {"barrier for holes": {"bar": "missed, with an error in a change of 0.63 eV, where 0.5 was allowed and predicting no change gives 1.03", "least_change_taken_as_resolved": "0.65 eV"}}, "failed": {"barrier for electrons": "an error in a change of 1.63 eV, against a bar of 0.50 and 1.60 for predicting no change"}}, "known_limit": "Against 12 measured cases on GaN and SiC, ten of this method's conduction edges were within about 0.8 eV, as often high as low. MgO's was about 3 eV too low, and that of an oxide of Al and Ti 1.5 eV too high. So a change in the barrier for electrons between insulators was no better than predicting none.", "caveats": ["By our own rule, a cell is partly crystallised if its cations' strongest Bragg peak is over half a perfect crystal's. Glassy ones have 0.15 to 0.4 of it, and some lie between.", "The hybrid's gaps of these glasses can miss those of real films by about 2 eV either way. Silica's is 9.9 eV against a measured 8.9 (Afanas'ev and Stesmans, 2000), and MgO's barriers on GaN are 2.3 eV for holes and 0.1 for electrons, against a measured 1.2 and 2.8 (Supardan and colleagues, 2019)."], "quench_ps": 13.8, "partly_crystallised": false, "strongest_bragg_peak_of_the_cations": 0.488, "barriers_ev": {"electrons": 1.06, "holes": 0.41}, "r2scan_gap_at_one_k_point_ev": 1.211, "largest_force_left_ev_angstrom": 0.323, "structure_from_learned_potential": {"lattice_angstrom": [[9.228, 5.328, 0.0], [-9.228, 5.328, 0.0], [0.0, 0.0, 45.474]], "sites_fractional": [["Si", 0.0015, 0.5125, 0.6024], ["Si", 0.1654, 0.8375, 0.6029], ["Si", 0.9958, 0.0013, 0.6037], ["Si", 0.1652, 0.3382, 0.6045], ["Si", 0.3347, 0.6727, 0.6047], ["Si", 0.3319, 0.1695, 0.6041], ["Si", 0.5017, 0.4996, 0.6039], ["Si", 0.6657, 0.8332, 0.6024], ["Si", 0.5029, 0.005, 0.6043], ["Si", 0.6686, 0.3359, 0.6035], ["Si", 0.8294, 0.6649, 0.5958], ["Si", 0.8369, 0.1774, 0.6034], ["C", 0.1695, 0.6734, 0.5889], ["C", 0.3339, 0.0033, 0.5899], ["C", 0.1638, 0.1682, 0.5901], ["C", 0.335, 0.5035, 0.5906], ["C", 0.5011, 0.8371, 0.5894], ["C", 0.5003, 0.3339, 0.5894], ["C", 0.6628, 0.6669, 0.5876], ["C", 0.8323, 0.0046, 0.5898], ["C", 0.668, 0.1702, 0.5892], ["C", 0.8316, 0.4994, 0.5871], ["C", 0.9985, 0.8364, 0.5883], ["C", 0.0019, 0.3424, 0.5893], ["Si", 0.1678, 0.6678, 0.5475], ["Si", 0.3338, 0.0006, 0.5479], ["Si", 0.1661, 0.167, 0.548], ["Si", 0.3334, 0.5005, 0.5483], ["Si", 0.4999, 0.834, 0.5478], ["Si", 0.4997, 0.333, 0.5478], ["Si", 0.6653, 0.6663, 0.5464], ["Si", 0.8332, 0.0013, 0.5477], ["Si", 0.6666, 0.1669, 0.5477], ["Si", 0.8328, 0.4991, 0.5462], ["Si", 0.0001, 0.8343, 0.5467], ["Si", 0.0006, 0.335, 0.5477], ["C", 0.1667, 0.5, 0.5335], ["C", 0.3333, 0.8333, 0.5335], ["C", 0.1667, 1.0, 0.5335], ["C", 0.3333, 0.3333, 0.5335], ["C", 0.5, 0.6667, 0.5335], ["C", 0.5, 0.1667, 0.5335], ["C", 0.6667, 0.5, 0.5335], ["C", 0.8333, 0.8333, 0.5335], ["C", 0.6667, 1.0, 0.5335], ["C", 0.8333, 0.3333, 0.5335], ["C", 0.0, 0.6667, 0.5335], ["C", 0.0, 0.1667, 0.5335], ["Si", 0.1667, 0.5, 0.4919], ["Si", 0.3333, 0.8333, 0.4919], ["Si", 0.1667, 1.0, 0.4919], ["Si", 0.3333, 0.3333, 0.4919], ["Si", 0.5, 0.6667, 0.4919], ["Si", 0.5, 0.1667, 0.4919], ["Si", 0.6667, 0.5, 0.4919], ["Si", 0.8333, 0.8333, 0.4919], ["Si", 0.6667, 1.0, 0.4919], ["Si", 0.8333, 0.3333, 0.4919], ["Si", 0.0, 0.6667, 0.4919], ["Si", 0.0, 0.1667, 0.4919], ["C", 0.1667, 0.6667, 0.478], ["C", 0.3333, 0.0, 0.478], ["C", 0.1667, 0.1667, 0.478], ["C", 0.3333, 0.5, 0.478], ["C", 0.5, 0.8333, 0.478], ["C", 0.5, 0.3333, 0.478], ["C", 0.6667, 0.6667, 0.478], ["C", 0.8333, 0.0, 0.478], ["C", 0.6667, 0.1667, 0.478], ["C", 0.8333, 0.5, 0.478], ["C", 0.0, 0.8333, 0.478], ["C", 0.0, 0.3333, 0.478], ["Si", 0.1667, 0.6667, 0.4365], ["Si", 0.3333, 0.0, 0.4365], ["Si", 0.1667, 0.1667, 0.4365], ["Si", 0.3333, 0.5, 0.4365], ["Si", 0.5, 0.8333, 0.4365], ["Si", 0.5, 0.3333, 0.4365], ["Si", 0.6667, 0.6667, 0.4365], ["Si", 0.8333, 0.0, 0.4365], ["Si", 0.6667, 0.1667, 0.4365], ["Si", 0.8333, 0.5, 0.4365], ["Si", 0.0, 0.8333, 0.4365], ["Si", 0.0, 0.3333, 0.4365], ["C", 1.0, 0.5, 0.4228], ["C", 0.1667, 0.8333, 0.4228], ["C", 0.0, 0.0, 0.4228], ["C", 0.1667, 0.3333, 0.4228], ["C", 0.3333, 0.6667, 0.4228], ["C", 0.3333, 0.1667, 0.4228], ["C", 0.5, 0.5, 0.4228], ["C", 0.6667, 0.8333, 0.4228], ["C", 0.5, 1.0, 0.4228], ["C", 0.6667, 0.3333, 0.4228], ["C", 0.8333, 0.6667, 0.4228], ["C", 0.8333, 0.1667, 0.4228], ["Si", 1.0, 0.5, 0.3812], ["Si", 0.1667, 0.8333, 0.3812], ["Si", 0.0, 0.0, 0.3812], ["Si", 0.1667, 0.3333, 0.3812], ["Si", 0.3333, 0.6667, 0.3812], ["Si", 0.3333, 0.1667, 0.3812], ["Si", 0.5, 0.5, 0.3812], ["Si", 0.6667, 0.8333, 0.3812], ["Si", 0.5, 1.0, 0.3812], ["Si", 0.6667, 0.3333, 0.3812], ["Si", 0.8333, 0.6667, 0.3812], ["Si", 0.8333, 0.1667, 0.3812], ["C", 0.1667, 0.6667, 0.3673], ["C", 0.3333, 0.0, 0.3673], ["C", 0.1667, 0.1667, 0.3673], ["C", 0.3333, 0.5, 0.3673], ["C", 0.5, 0.8333, 0.3673], ["C", 0.5, 0.3333, 0.3673], ["C", 0.6667, 0.6667, 0.3673], ["C", 0.8333, 0.0, 0.3673], ["C", 0.6667, 0.1667, 0.3673], ["C", 0.8333, 0.5, 0.3673], ["C", 0.0, 0.8333, 0.3673], ["C", 0.0, 0.3333, 0.3673], ["H", 0.1667, 0.6667, 0.3438], ["H", 0.3333, 0.0, 0.3438], ["H", 0.1667, 0.1667, 0.3438], ["H", 0.3333, 0.5, 0.3438], ["H", 0.5, 0.8333, 0.3438], ["H", 0.5, 0.3333, 0.3438], ["H", 0.6667, 0.6667, 0.3438], ["H", 0.8333, 0.0, 0.3438], ["H", 0.6667, 0.1667, 0.3438], ["H", 0.8333, 0.5, 0.3438], ["H", 0.0, 0.8333, 0.3438], ["H", 0.0, 0.3333, 0.3438], ["Si", 0.0017, 0.5008, 0.9989], ["Si", 0.164, 0.8325, 0.0003], ["Si", 0.0003, 0.9968, 0.9999], ["Si", 0.1669, 0.3334, 0.9983], ["Si", 0.3329, 0.6658, 0.0003], ["Si", 0.3337, 0.1657, 0.9983], ["Si", 0.4993, 0.5027, 0.9996], ["Si", 0.6686, 0.8307, 0.0051], ["Si", 0.501, 0.9976, 0.0009], ["Si", 0.6674, 0.3316, 0.9985], ["Si", 0.8318, 0.6609, 1.0], ["Si", 0.8326, 0.1624, 0.9999], ["C", 0.1676, 0.6673, 0.0137], ["C", 0.3329, 0.9992, 0.0134], ["C", 0.1666, 0.1663, 0.0127], ["C", 0.3316, 0.4991, 0.0137], ["C", 0.4989, 0.8303, 0.0149], ["C", 0.5001, 0.3341, 0.0125], ["C", 0.6662, 0.6628, 0.015], ["C", 0.8364, 0.9993, 0.0148], ["C", 0.667, 0.1653, 0.0139], ["C", 0.834, 0.4961, 0.0138], ["C", 0.9987, 0.8315, 0.0143], ["C", 0.0003, 0.3323, 0.0129], ["Si", 0.1666, 0.6667, 0.0552], ["Si", 0.3331, 0.0002, 0.0551], ["Si", 0.1668, 0.1668, 0.0547], ["Si", 0.3326, 0.4995, 0.0552], ["Si", 0.4997, 0.8327, 0.0561], ["Si", 0.5001, 0.3334, 0.0546], ["Si", 0.6665, 0.6657, 0.056], ["Si", 0.834, 0.9999, 0.056], ["Si", 0.667, 0.1672, 0.0552], ["Si", 0.8335, 0.499, 0.055], ["Si", 0.9999, 0.8331, 0.0554], ["Si", 0.0001, 0.3334, 0.0548], ["C", 0.1667, 0.5, 0.0691], ["C", 0.3333, 0.8333, 0.0691], ["C", 0.1667, 1.0, 0.0691], ["C", 0.3333, 0.3333, 0.0691], ["C", 0.5, 0.6667, 0.0691], ["C", 0.5, 0.1667, 0.0691], ["C", 0.6667, 0.5, 0.0691], ["C", 0.8333, 0.8333, 0.0691], ["C", 0.6667, 1.0, 0.0691], ["C", 0.8333, 0.3333, 0.0691], ["C", 0.0, 0.6667, 0.0691], ["C", 0.0, 0.1667, 0.0691], ["Si", 0.1667, 0.5, 0.1107], ["Si", 0.3333, 0.8333, 0.1107], ["Si", 0.1667, 1.0, 0.1107], ["Si", 0.3333, 0.3333, 0.1107], ["Si", 0.5, 0.6667, 0.1107], ["Si", 0.5, 0.1667, 0.1107], ["Si", 0.6667, 0.5, 0.1107], ["Si", 0.8333, 0.8333, 0.1107], ["Si", 0.6667, 1.0, 0.1107], ["Si", 0.8333, 0.3333, 0.1107], ["Si", 0.0, 0.6667, 0.1107], ["Si", 0.0, 0.1667, 0.1107], ["C", 0.1667, 0.6667, 0.1246], ["C", 0.3333, 0.0, 0.1246], ["C", 0.1667, 0.1667, 0.1246], ["C", 0.3333, 0.5, 0.1246], ["C", 0.5, 0.8333, 0.1246], ["C", 0.5, 0.3333, 0.1246], ["C", 0.6667, 0.6667, 0.1246], ["C", 0.8333, 0.0, 0.1246], ["C", 0.6667, 0.1667, 0.1246], ["C", 0.8333, 0.5, 0.1246], ["C", 0.0, 0.8333, 0.1246], ["C", 0.0, 0.3333, 0.1246], ["Si", 0.1667, 0.6667, 0.1661], ["Si", 0.3333, 0.0, 0.1661], ["Si", 0.1667, 0.1667, 0.1661], ["Si", 0.3333, 0.5, 0.1661], ["Si", 0.5, 0.8333, 0.1661], ["Si", 0.5, 0.3333, 0.1661], ["Si", 0.6667, 0.6667, 0.1661], ["Si", 0.8333, 0.0, 0.1661], ["Si", 0.6667, 0.1667, 0.1661], ["Si", 0.8333, 0.5, 0.1661], ["Si", 0.0, 0.8333, 0.1661], ["Si", 0.0, 0.3333, 0.1661], ["C", 1.0, 0.5, 0.1798], ["C", 0.1667, 0.8333, 0.1798], ["C", 0.0, 0.0, 0.1798], ["C", 0.1667, 0.3333, 0.1798], ["C", 0.3333, 0.6667, 0.1798], ["C", 0.3333, 0.1667, 0.1798], ["C", 0.5, 0.5, 0.1798], ["C", 0.6667, 0.8333, 0.1798], ["C", 0.5, 1.0, 0.1798], ["C", 0.6667, 0.3333, 0.1798], ["C", 0.8333, 0.6667, 0.1798], ["C", 0.8333, 0.1667, 0.1798], ["Si", 1.0, 0.5, 0.2215], ["Si", 0.1667, 0.8333, 0.2215], ["Si", 0.0, 0.0, 0.2215], ["Si", 0.1667, 0.3333, 0.2215], ["Si", 0.3333, 0.6667, 0.2215], ["Si", 0.3333, 0.1667, 0.2215], ["Si", 0.5, 0.5, 0.2215], ["Si", 0.6667, 0.8333, 0.2215], ["Si", 0.5, 1.0, 0.2215], ["Si", 0.6667, 0.3333, 0.2215], ["Si", 0.8333, 0.6667, 0.2215], ["Si", 0.8333, 0.1667, 0.2215], ["C", 0.1667, 0.6667, 0.2353], ["C", 0.3333, 0.0, 0.2353], ["C", 0.1667, 0.1667, 0.2353], ["C", 0.3333, 0.5, 0.2353], ["C", 0.5, 0.8333, 0.2353], ["C", 0.5, 0.3333, 0.2353], ["C", 0.6667, 0.6667, 0.2353], ["C", 0.8333, 0.0, 0.2353], ["C", 0.6667, 0.1667, 0.2353], ["C", 0.8333, 0.5, 0.2353], ["C", 0.0, 0.8333, 0.2353], ["C", 0.0, 0.3333, 0.2353], ["H", 0.1667, 0.6667, 0.2589], ["H", 0.3333, 0.0, 0.2589], ["H", 0.1667, 0.1667, 0.2589], ["H", 0.3333, 0.5, 0.2589], ["H", 0.5, 0.8333, 0.2589], ["H", 0.5, 0.3333, 0.2589], ["H", 0.6667, 0.6667, 0.2589], ["H", 0.8333, 0.0, 0.2589], ["H", 0.6667, 0.1667, 0.2589], ["H", 0.8333, 0.5, 0.2589], ["H", 0.0, 0.8333, 0.2589], ["H", 0.0, 0.3333, 0.2589], ["La", 0.9418, 0.1795, 0.7505], ["O", 0.5107, 0.0108, 0.6401], ["La", 0.6269, 0.8683, 0.9396], ["O", 0.9993, 0.9889, 0.9635], ["O", 0.3232, 0.1083, 0.6988], ["Hf", 0.9608, 0.8094, 0.938], ["O", 0.7345, 0.7356, 0.6939], ["O", 0.3327, 0.1593, 0.9626], ["O", 0.3276, 0.8659, 0.9129], ["La", 0.9279, 0.3988, 0.675], ["O", 0.6854, 0.3478, 0.6391], ["O", 0.3823, 0.3721, 0.9114], ["O", 0.4133, 0.1297, 0.8799], ["O", 0.236, 0.9782, 0.82], ["O", 0.3319, 0.3931, 0.6924], ["O", 0.1489, 0.8251, 0.9641], ["La", 0.3941, 0.9042, 0.7971], ["La", 0.487, 0.6451, 0.6756], ["La", 0.0427, 0.2305, 0.8449], ["O", 0.572, 0.6331, 0.8124], ["O", 0.1466, 0.8396, 0.6384], ["O", 0.9052, 0.9511, 0.8224], ["O", 0.3394, 0.6863, 0.6403], ["Hf", 0.2342, 0.4774, 0.7195], ["La", 0.8764, 0.4858, 0.8597], ["O", 0.8299, 0.1415, 0.9648], ["O", 0.4801, 0.6762, 0.9074], ["O", 0.7386, 0.352, 0.9027], ["La", 0.0327, 0.8506, 0.7953], ["O", 0.6614, 0.9921, 0.7915], ["O", 0.0952, 0.4916, 0.8394], ["La", 0.8147, 0.789, 0.8682], ["Hf", 0.7082, 0.8437, 0.8043], ["O", 0.8451, 0.1945, 0.6393], ["Hf", 0.1194, 0.7217, 0.734], ["O", 0.7451, 0.4074, 0.7036], ["Hf", 0.1806, 0.6911, 0.9339], ["O", 0.8617, 0.0178, 0.7105], ["O", 0.7762, 0.7786, 0.9181], ["Hf", 0.0987, 0.5042, 0.7941], ["O", 0.018, 0.5115, 0.9633], ["Hf", 0.3443, 0.5126, 0.9324], ["N", 0.0731, 0.0414, 0.7507], ["La", 0.9032, 0.3058, 0.9268], ["La", 0.5191, 0.3193, 0.6743], ["N", 0.0068, 0.6034, 0.7707], ["O", 0.504, 0.9821, 0.9657], ["O", 0.1547, 0.3351, 0.64], ["Hf", 0.7402, 0.2193, 0.8056], ["O", 0.8105, 0.2186, 0.8483], ["O", 0.1623, 0.4079, 0.761], ["La", 0.3846, 0.621, 0.8512], ["O", 0.7396, 0.4039, 0.8134], ["O", 0.0528, 0.9477, 0.899], ["Hf", 0.282, 0.096, 0.7416], ["La", 0.7322, 0.441, 0.7528], ["O", 0.6757, 0.5335, 0.8707], ["O", 0.4977, 0.5248, 0.9639], ["O", 0.7557, 0.2557, 0.7609], ["O", 0.9805, 0.983, 0.64], ["O", 0.4344, 0.5887, 0.7365], ["O", 0.9608, 0.279, 0.7992], ["La", 0.5907, 0.0217, 0.8661], ["N", 0.0119, 0.7916, 0.7073], ["La", 0.3158, 0.8729, 0.6742], ["O", 0.5396, 0.1238, 0.8233], ["N", 0.2711, 0.9085, 0.7538], ["O", 0.6737, 0.0621, 0.9133], ["N", 0.8207, 0.6522, 0.9637], ["O", 0.1778, 0.3418, 0.9621], ["O", 0.0114, 0.6784, 0.9113], ["O", 0.338, 0.6714, 0.9636], ["O", 0.3682, 0.8247, 0.8482], ["La", 0.4916, 0.1266, 0.9294], ["O", 0.6628, 0.3227, 0.9628], ["La", 0.162, 0.1622, 0.924], ["O", 0.0227, 0.2206, 0.8949], ["La", 0.7166, 0.9991, 0.6706], ["O", 0.0411, 0.3007, 0.7053], ["O", 0.6688, 0.8151, 0.6381], ["O", 0.3115, 0.6397, 0.7986], ["Hf", 0.8819, 0.8577, 0.7274], ["La", 0.4086, 0.4771, 0.7791], ["O", 0.5241, 0.5034, 0.6396], ["La", 0.4889, 0.3088, 0.8453], ["O", 0.5075, 0.8633, 0.6919], ["La", 0.6567, 0.5002, 0.925], ["O", 0.9737, 0.7298, 0.8442], ["O", 0.3307, 0.1762, 0.6399], ["O", 0.9915, 0.544, 0.6372], ["N", 0.1835, 0.6218, 0.7042], ["O", 0.4475, 0.2858, 0.7589], ["La", 0.8991, 0.7421, 0.6596], ["O", 0.641, 0.845, 0.8485], ["La", 0.1411, 0.1732, 0.6741], ["La", 0.2038, 0.8891, 0.869], ["O", 0.7905, 0.7824, 0.7679], ["O", 0.3058, 0.3662, 0.834], ["O", 0.1761, 0.5214, 0.9135]]}, "structure_after_r2scan": {"lattice_angstrom": [[9.228, 5.328, 0.0], [-9.228, 5.328, 0.0], [0.0, 0.0, 45.474]], "sites_fractional": [["Si", 0.0021, 0.5095, 0.6026], ["Si", 0.1665, 0.8347, 0.6025], ["Si", 0.9938, 0.9974, 0.6032], ["Si", 0.1631, 0.3335, 0.605], ["Si", 0.3336, 0.6686, 0.6046], ["Si", 0.3309, 0.1671, 0.6039], ["Si", 0.4997, 0.4957, 0.6037], ["Si", 0.6647, 0.8342, 0.6033], ["Si", 0.5002, 0.0026, 0.6048], ["Si", 0.6665, 0.3347, 0.6035], ["Si", 0.8299, 0.6658, 0.5907], ["Si", 0.8349, 0.174, 0.6034], ["C", 0.1692, 0.6703, 0.5887], ["C", 0.3331, 0.0015, 0.5897], ["C", 0.1628, 0.1654, 0.59], ["C", 0.3335, 0.5, 0.5907], ["C", 0.4996, 0.8351, 0.5897], ["C", 0.4991, 0.3319, 0.5891], ["C", 0.663, 0.6669, 0.5884], ["C", 0.831, 0.0024, 0.5896], ["C", 0.6661, 0.1686, 0.5896], ["C", 0.8316, 0.4994, 0.5874], ["C", 0.9988, 0.8341, 0.5877], ["C", 0.0007, 0.3397, 0.5895], ["Si", 0.1683, 0.6672, 0.5476], ["Si", 0.3341, 0.0002, 0.548], ["Si", 0.1658, 0.1668, 0.5482], ["Si", 0.3327, 0.4993, 0.5485], ["Si", 0.4998, 0.8343, 0.5482], ["Si", 0.4989, 0.332, 0.5478], ["Si", 0.6644, 0.6665, 0.5461], ["Si", 0.8328, 0.0014, 0.5479], ["Si", 0.6657, 0.1662, 0.548], ["Si", 0.8329, 0.4982, 0.5458], ["Si", 0.0012, 0.8347, 0.5459], ["Si", 0.0008, 0.3347, 0.548], ["C", 0.1667, 0.5, 0.5335], ["C", 0.3333, 0.8333, 0.5335], ["C", 0.1667, 1.0, 0.5335], ["C", 0.3333, 0.3333, 0.5335], ["C", 0.5, 0.6667, 0.5335], ["C", 0.5, 0.1667, 0.5335], ["C", 0.6667, 0.5, 0.5335], ["C", 0.8333, 0.8333, 0.5335], ["C", 0.6667, 1.0, 0.5335], ["C", 0.8333, 0.3333, 0.5335], ["C", 0.0, 0.6667, 0.5335], ["C", 0.0, 0.1667, 0.5335], ["Si", 0.1667, 0.5, 0.4919], ["Si", 0.3333, 0.8333, 0.4919], ["Si", 0.1667, 1.0, 0.4919], ["Si", 0.3333, 0.3333, 0.4919], ["Si", 0.5, 0.6667, 0.4919], ["Si", 0.5, 0.1667, 0.4919], ["Si", 0.6667, 0.5, 0.4919], ["Si", 0.8333, 0.8333, 0.4919], ["Si", 0.6667, 1.0, 0.4919], ["Si", 0.8333, 0.3333, 0.4919], ["Si", 0.0, 0.6667, 0.4919], ["Si", 0.0, 0.1667, 0.4919], ["C", 0.1667, 0.6667, 0.478], ["C", 0.3333, 0.0, 0.478], ["C", 0.1667, 0.1667, 0.478], ["C", 0.3333, 0.5, 0.478], ["C", 0.5, 0.8333, 0.478], ["C", 0.5, 0.3333, 0.478], ["C", 0.6667, 0.6667, 0.478], ["C", 0.8333, 0.0, 0.478], ["C", 0.6667, 0.1667, 0.478], ["C", 0.8333, 0.5, 0.478], ["C", 0.0, 0.8333, 0.478], ["C", 0.0, 0.3333, 0.478], ["Si", 0.1667, 0.6667, 0.4365], ["Si", 0.3333, 0.0, 0.4365], ["Si", 0.1667, 0.1667, 0.4365], ["Si", 0.3333, 0.5, 0.4365], ["Si", 0.5, 0.8333, 0.4365], ["Si", 0.5, 0.3333, 0.4365], ["Si", 0.6667, 0.6667, 0.4365], ["Si", 0.8333, 0.0, 0.4365], ["Si", 0.6667, 0.1667, 0.4365], ["Si", 0.8333, 0.5, 0.4365], ["Si", 0.0, 0.8333, 0.4365], ["Si", 0.0, 0.3333, 0.4365], ["C", 1.0, 0.5, 0.4228], ["C", 0.1667, 0.8333, 0.4228], ["C", 0.0, 0.0, 0.4228], ["C", 0.1667, 0.3333, 0.4228], ["C", 0.3333, 0.6667, 0.4228], ["C", 0.3333, 0.1667, 0.4228], ["C", 0.5, 0.5, 0.4228], ["C", 0.6667, 0.8333, 0.4228], ["C", 0.5, 1.0, 0.4228], ["C", 0.6667, 0.3333, 0.4228], ["C", 0.8333, 0.6667, 0.4228], ["C", 0.8333, 0.1667, 0.4228], ["Si", 1.0, 0.5, 0.3812], ["Si", 0.1667, 0.8333, 0.3812], ["Si", 0.0, 0.0, 0.3812], ["Si", 0.1667, 0.3333, 0.3812], ["Si", 0.3333, 0.6667, 0.3812], ["Si", 0.3333, 0.1667, 0.3812], ["Si", 0.5, 0.5, 0.3812], ["Si", 0.6667, 0.8333, 0.3812], ["Si", 0.5, 1.0, 0.3812], ["Si", 0.6667, 0.3333, 0.3812], ["Si", 0.8333, 0.6667, 0.3812], ["Si", 0.8333, 0.1667, 0.3812], ["C", 0.1667, 0.6667, 0.3673], ["C", 0.3333, 0.0, 0.3673], ["C", 0.1667, 0.1667, 0.3673], ["C", 0.3333, 0.5, 0.3673], ["C", 0.5, 0.8333, 0.3673], ["C", 0.5, 0.3333, 0.3673], ["C", 0.6667, 0.6667, 0.3673], ["C", 0.8333, 0.0, 0.3673], ["C", 0.6667, 0.1667, 0.3673], ["C", 0.8333, 0.5, 0.3673], ["C", 0.0, 0.8333, 0.3673], ["C", 0.0, 0.3333, 0.3673], ["H", 0.1667, 0.6667, 0.3438], ["H", 0.3333, 0.0, 0.3438], ["H", 0.1667, 0.1667, 0.3438], ["H", 0.3333, 0.5, 0.3438], ["H", 0.5, 0.8333, 0.3438], ["H", 0.5, 0.3333, 0.3438], ["H", 0.6667, 0.6667, 0.3438], ["H", 0.8333, 0.0, 0.3438], ["H", 0.6667, 0.1667, 0.3438], ["H", 0.8333, 0.5, 0.3438], ["H", 0.0, 0.8333, 0.3438], ["H", 0.0, 0.3333, 0.3438], ["Si", 0.003, 0.5018, 0.9984], ["Si", 0.1654, 0.8337, 0.9998], ["Si", 0.0022, 0.9969, 0.9981], ["Si", 0.1692, 0.3335, 0.997], ["Si", 0.3316, 0.665, 0.0009], ["Si", 0.3375, 0.166, 0.997], ["Si", 0.4993, 0.5015, 1.0], ["Si", 0.6679, 0.8296, 0.011], ["Si", 0.5035, 0.9985, 0.0004], ["Si", 0.6675, 0.3318, 0.9989], ["Si", 0.8345, 0.6634, 0.999], ["Si", 0.8331, 0.1657, 0.9997], ["C", 0.1676, 0.6682, 0.0138], ["C", 0.3353, 0.9994, 0.0128], ["C", 0.1682, 0.1658, 0.0114], ["C", 0.3322, 0.4987, 0.0136], ["C", 0.4999, 0.8302, 0.015], ["C", 0.5006, 0.3343, 0.0126], ["C", 0.6673, 0.6627, 0.015], ["C", 0.8362, 0.9991, 0.0137], ["C", 0.6677, 0.1659, 0.014], ["C", 0.835, 0.4977, 0.0133], ["C", 1.0, 0.8329, 0.0138], ["C", 0.0022, 0.3329, 0.0123], ["Si", 0.166, 0.6664, 0.0551], ["Si", 0.3336, 0.0006, 0.0546], ["Si", 0.1674, 0.1664, 0.054], ["Si", 0.3319, 0.4986, 0.055], ["Si", 0.4987, 0.8326, 0.0568], ["Si", 0.4994, 0.333, 0.0545], ["Si", 0.6667, 0.6647, 0.0567], ["Si", 0.8351, 0.0009, 0.0563], ["Si", 0.667, 0.1677, 0.0551], ["Si", 0.8342, 0.4994, 0.0546], ["Si", 0.0006, 0.8333, 0.055], ["Si", 0.0004, 0.3338, 0.0543], ["C", 0.1667, 0.5, 0.0691], ["C", 0.3333, 0.8333, 0.0691], ["C", 0.1667, 1.0, 0.0691], ["C", 0.3333, 0.3333, 0.0691], ["C", 0.5, 0.6667, 0.0691], ["C", 0.5, 0.1667, 0.0691], ["C", 0.6667, 0.5, 0.0691], ["C", 0.8333, 0.8333, 0.0691], ["C", 0.6667, 1.0, 0.0691], ["C", 0.8333, 0.3333, 0.0691], ["C", 0.0, 0.6667, 0.0691], ["C", 0.0, 0.1667, 0.0691], ["Si", 0.1667, 0.5, 0.1107], ["Si", 0.3333, 0.8333, 0.1107], ["Si", 0.1667, 1.0, 0.1107], ["Si", 0.3333, 0.3333, 0.1107], ["Si", 0.5, 0.6667, 0.1107], ["Si", 0.5, 0.1667, 0.1107], ["Si", 0.6667, 0.5, 0.1107], ["Si", 0.8333, 0.8333, 0.1107], ["Si", 0.6667, 1.0, 0.1107], ["Si", 0.8333, 0.3333, 0.1107], ["Si", 0.0, 0.6667, 0.1107], ["Si", 0.0, 0.1667, 0.1107], ["C", 0.1667, 0.6667, 0.1246], ["C", 0.3333, 0.0, 0.1246], ["C", 0.1667, 0.1667, 0.1246], ["C", 0.3333, 0.5, 0.1246], ["C", 0.5, 0.8333, 0.1246], ["C", 0.5, 0.3333, 0.1246], ["C", 0.6667, 0.6667, 0.1246], ["C", 0.8333, 0.0, 0.1246], ["C", 0.6667, 0.1667, 0.1246], ["C", 0.8333, 0.5, 0.1246], ["C", 0.0, 0.8333, 0.1246], ["C", 0.0, 0.3333, 0.1246], ["Si", 0.1667, 0.6667, 0.1661], ["Si", 0.3333, 0.0, 0.1661], ["Si", 0.1667, 0.1667, 0.1661], ["Si", 0.3333, 0.5, 0.1661], ["Si", 0.5, 0.8333, 0.1661], ["Si", 0.5, 0.3333, 0.1661], ["Si", 0.6667, 0.6667, 0.1661], ["Si", 0.8333, 0.0, 0.1661], ["Si", 0.6667, 0.1667, 0.1661], ["Si", 0.8333, 0.5, 0.1661], ["Si", 0.0, 0.8333, 0.1661], ["Si", 0.0, 0.3333, 0.1661], ["C", 1.0, 0.5, 0.1798], ["C", 0.1667, 0.8333, 0.1798], ["C", 0.0, 0.0, 0.1798], ["C", 0.1667, 0.3333, 0.1798], ["C", 0.3333, 0.6667, 0.1798], ["C", 0.3333, 0.1667, 0.1798], ["C", 0.5, 0.5, 0.1798], ["C", 0.6667, 0.8333, 0.1798], ["C", 0.5, 1.0, 0.1798], ["C", 0.6667, 0.3333, 0.1798], ["C", 0.8333, 0.6667, 0.1798], ["C", 0.8333, 0.1667, 0.1798], ["Si", 1.0, 0.5, 0.2215], ["Si", 0.1667, 0.8333, 0.2215], ["Si", 0.0, 0.0, 0.2215], ["Si", 0.1667, 0.3333, 0.2215], ["Si", 0.3333, 0.6667, 0.2215], ["Si", 0.3333, 0.1667, 0.2215], ["Si", 0.5, 0.5, 0.2215], ["Si", 0.6667, 0.8333, 0.2215], ["Si", 0.5, 1.0, 0.2215], ["Si", 0.6667, 0.3333, 0.2215], ["Si", 0.8333, 0.6667, 0.2215], ["Si", 0.8333, 0.1667, 0.2215], ["C", 0.1667, 0.6667, 0.2353], ["C", 0.3333, 0.0, 0.2353], ["C", 0.1667, 0.1667, 0.2353], ["C", 0.3333, 0.5, 0.2353], ["C", 0.5, 0.8333, 0.2353], ["C", 0.5, 0.3333, 0.2353], ["C", 0.6667, 0.6667, 0.2353], ["C", 0.8333, 0.0, 0.2353], ["C", 0.6667, 0.1667, 0.2353], ["C", 0.8333, 0.5, 0.2353], ["C", 0.0, 0.8333, 0.2353], ["C", 0.0, 0.3333, 0.2353], ["H", 0.1667, 0.6667, 0.2589], ["H", 0.3333, 0.0, 0.2589], ["H", 0.1667, 0.1667, 0.2589], ["H", 0.3333, 0.5, 0.2589], ["H", 0.5, 0.8333, 0.2589], ["H", 0.5, 0.3333, 0.2589], ["H", 0.6667, 0.6667, 0.2589], ["H", 0.8333, 0.0, 0.2589], ["H", 0.6667, 0.1667, 0.2589], ["H", 0.8333, 0.5, 0.2589], ["H", 0.0, 0.8333, 0.2589], ["H", 0.0, 0.3333, 0.2589], ["La", 0.917, 0.1169, 0.7486], ["O", 0.5024, 0.005, 0.6409], ["La", 0.6716, 0.8836, 0.9428], ["O", 0.9935, 0.988, 0.9616], ["O", 0.3117, 0.0704, 0.6989], ["Hf", 0.9627, 0.8132, 0.9347], ["O", 0.7151, 0.6636, 0.6924], ["O", 0.3457, 0.1622, 0.9612], ["O", 0.3349, 0.868, 0.9104], ["La", 0.9364, 0.3871, 0.676], ["O", 0.6869, 0.3553, 0.6389], ["O", 0.3939, 0.4062, 0.908], ["O", 0.3714, 0.1277, 0.8858], ["O", 0.1969, 0.9357, 0.8194], ["O", 0.3302, 0.3687, 0.693], ["O", 0.1515, 0.8295, 0.9635], ["La", 0.3487, 0.8233, 0.7998], ["La", 0.4784, 0.6245, 0.6757], ["La", 0.0001, 0.1419, 0.8461], ["O", 0.5851, 0.5416, 0.8033], ["O", 0.1448, 0.833, 0.6378], ["O", 0.8412, 0.8666, 0.8193], ["O", 0.3335, 0.6751, 0.6402], ["Hf", 0.2233, 0.4329, 0.7213], ["La", 0.8468, 0.4355, 0.8575], ["O", 0.8306, 0.1444, 0.9645], ["O", 0.4977, 0.7102, 0.9109], ["O", 0.7574, 0.3414, 0.9053], ["La", 0.9948, 0.7928, 0.7952], ["O", 0.6036, 0.9075, 0.7894], ["O", 0.0433, 0.4111, 0.8392], ["La", 0.746, 0.7069, 0.8632], ["Hf", 0.6552, 0.7543, 0.7981], ["O", 0.8409, 0.1862, 0.6392], ["Hf", 0.0951, 0.6662, 0.7341], ["O", 0.7248, 0.3355, 0.7048], ["Hf", 0.1927, 0.7031, 0.9342], ["O", 0.8581, 0.9643, 0.7036], ["O", 0.7748, 0.752, 0.9132], ["Hf", 0.0576, 0.4271, 0.7938], ["O", 0.0223, 0.5138, 0.9628], ["Hf", 0.3608, 0.5332, 0.9335], ["N", 0.054, 0.9885, 0.7482], ["La", 0.9384, 0.3135, 0.927], ["La", 0.5172, 0.3002, 0.6752], ["N", 0.9811, 0.543, 0.7711], ["O", 0.5139, 0.9773, 0.9656], ["O", 0.1489, 0.3231, 0.6404], ["Hf", 0.6996, 0.1214, 0.808], ["O", 0.7651, 0.0937, 0.8484], ["O", 0.1267, 0.3428, 0.7606], ["La", 0.2853, 0.5201, 0.8574], ["O", 0.7072, 0.3134, 0.815], ["O", 0.047, 0.9541, 0.8976], ["Hf", 0.2625, 0.0382, 0.7416], ["La", 0.699, 0.3634, 0.7566], ["O", 0.6429, 0.4647, 0.8683], ["O", 0.5039, 0.5269, 0.9643], ["O", 0.7272, 0.1784, 0.7631], ["O", 0.976, 0.9658, 0.6387], ["O", 0.4079, 0.5424, 0.743], ["O", 0.9274, 0.1992, 0.7997], ["La", 0.5354, 0.9043, 0.8699], ["N", 0.9997, 0.7357, 0.7033], ["La", 0.3, 0.8422, 0.6748], ["O", 0.4994, 0.0362, 0.8287], ["N", 0.2482, 0.8481, 0.7536], ["O", 0.6764, 0.0334, 0.9113], ["N", 0.82, 0.6621, 0.9628], ["O", 0.1842, 0.3458, 0.9607], ["O", 0.0241, 0.6866, 0.9114], ["O", 0.3367, 0.6749, 0.9647], ["O", 0.2939, 0.7413, 0.8512], ["La", 0.5155, 0.1187, 0.9274], ["O", 0.6614, 0.3211, 0.9634], ["La", 0.2009, 0.1732, 0.9199], ["O", 0.0579, 0.2432, 0.8922], ["La", 0.7028, 0.0005, 0.6719], ["O", 0.0253, 0.2589, 0.7044], ["O", 0.6638, 0.8176, 0.6391], ["O", 0.268, 0.5603, 0.802], ["Hf", 0.8666, 0.804, 0.723], ["La", 0.3656, 0.3966, 0.7824], ["O", 0.5239, 0.4991, 0.639], ["La", 0.4598, 0.2482, 0.843], ["O", 0.4993, 0.8403, 0.6926], ["La", 0.6616, 0.4868, 0.9274], ["O", 0.9396, 0.6793, 0.8446], ["O", 0.3309, 0.1725, 0.6396], ["O", 0.9894, 0.5372, 0.6374], ["N", 0.1734, 0.5777, 0.7051], ["O", 0.4218, 0.2201, 0.7615], ["La", 0.8876, 0.7058, 0.6567], ["O", 0.5555, 0.728, 0.841], ["La", 0.1323, 0.1449, 0.6729], ["La", 0.1737, 0.8636, 0.8691], ["O", 0.7724, 0.7463, 0.7625], ["O", 0.2693, 0.3018, 0.8335], ["O", 0.1912, 0.5343, 0.9124]]}, "definitions": "The barrier for holes is the channel's valence edge less the insulator's, and that for electrons is the insulator's conduction edge less the channel's. By our own rule, the glass's valence edge passes over one filled level for every 20 anions, which in oxides usually puts it 0.2 to 0.7 eV under the highest, and with nitrogen can put it further. Its conduction edge passes over up to as many empty levels that are spread over fewer than ten atoms.", "run_times": ["r²SCAN and HSE06 on the channel's crystal (8 atoms): 8 s on 16 vCPUs (Intel Xeon).", "melt, quench and vibrations of the glass with PET-MAD, 6 runs (95 atoms): 1,809 to 1,897 s each on 4 vCPUs (AMD EPYC).", "r²SCAN relaxation of the glass in the DFT code, 6 runs (95 atoms): 233 to 1,600 s each on 16 vCPUs (AMD EPYC, Intel Xeon).", "levels of the glass in the DFT code, once with HSE06 and twice with dielectric-dependent PBE0, 6 runs (95 atoms): 340 to 609 s each on 16 vCPUs (AMD EPYC, Intel Xeon).", "melt and quench of the insulator on the channel with PET-MAD, 10 runs (267 atoms): 984 to 2,404 s each on 16 vCPUs (AMD EPYC).", "r²SCAN relaxation of the stack in the DFT code, 10 runs (363 atoms): 242 to 751 s each on 16 vCPUs (AMD EPYC, Intel Xeon)."]}